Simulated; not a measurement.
{"formula": "Sb3O4F", "space_group": "Cc", "property": "band gap", "method": {"name": "HSE06, without phonons or spin–orbit coupling, but for the values that name the coupling", "program": "dft", "known_error": "In our tests on 31 oxides and halides of Zn, Cd, Ga, In, Ge, Sn or Sb, HSE06's gap was nearly always narrower than the measured one, by 0.55 eV on average."}, "notes": ["The change that spin–orbit coupling makes to the gap is from HSE06 made self-consistent with it.", "Coordinates of k are in the reciprocal axes of the conventional cell."], "caution": "The crystal's structure or ground state is in some doubt; see the notes after the results.", "values": {"band_gap_eV": 3.65, "gap_type": "indirect", "valence_top_at": "zone-boundary point k = (0.5, 0.5, 0)", "conduction_bottom_at": "Γ", "least_direct_gap_eV": 3.81, "least_direct_gap_at": "Γ", "band_gap_with_spin_orbit_eV": 3.62, "least_direct_gap_with_spin_orbit_eV": 3.77}, "structure": {"cell": {"a": 21.511, "b": 4.947, "c": 5.643, "beta": 108.16}, "sites": [["Sb", "4a", 0, 0.1915, 0], ["Sb", "4a", 0.15, 0.2987, 0.5151], ["Sb", "4a", 0.3514, 0.2453, 0.8802], ["O", "4a", 0.0509, 0.0646, 0.3547], ["O", "4a", 0.105, 0.5524, 0.6766], ["O", "4a", 0.3693, 0.0787, 0.5915], ["O", "4a", 0.4407, 0.3789, 0.0342], ["F", "4a", 0.2141, 0.3969, 0.0221]], "relaxed_in": "r²SCAN", "starting_structure": "a calculated one from the Materials Project"}, "ground_state": {"method": "r²SCAN", "program": "dft", "energy_above_hull_meV_per_atom": 26, "band_gap_eV": 2.97, "band_gap_with_spin_orbit_eV": 2.93, "magnetic_order": "none"}, "notes_on_the_results": {"notes": ["The remaining notes are on the crystal's structure and ground state.", "The crystal's relaxation moved far from the starting structure.", "Another structure of this formula, one from the Materials Project in space group P2/c, whose strongest bonds, judged by their lengths, form a three-dimensional network, lies 11 meV per atom below the crystal."]}, "run_times": {"this_property": ["HSE06 single point with band energies, 2 runs (16 atoms): 12 s (36 k-points, bands at 1 k-point) and 17 s (15 k-points, bands at 2 k-points) on 16 vCPUs.", "HSE06+SOC single point with band energies (16 atoms, 15 k-points, bands at 2 k-points): 70 s on 16 vCPUs (AMD EPYC).", "Together these used 26 vCPU-minutes."]}}